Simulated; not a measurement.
{"material": "amorphous Al₇₅Si₂₅ oxide", "nominal_atomic_percent": {"Al": 28.57, "O": 61.9, "Si": 9.52}, "how_its_cells_were_made": "The learned potential PET-MAD-S 1.6 cooled 6 melts of about 98 atoms (starting temperature 3600 to 4400 K) at 78 to 96 K/ps, with its pressure corrected to DFT's, to 45% of their starting temperature, and then to 300 K in a few ps. VASP, in r²SCAN+rVV10 without spin, then relaxed each glass's atoms and volume at 0 K. Springs kept the hot anions from pairing. So fast a quench leaves more disorder than a real glass has, and the composition may really crystallise or unmix.", "cells": 6, "density": {"method": "The volume that VASP's r²SCAN+rVV10 gave after the learned potential's quench.", "known_error": "It was 4% from the measured density (root mean square) in 45 oxide glasses and dense films.", "g_per_cm3": 3.01}, "thermal_conductivity": {"method": "Calculated by the harmonic theory of Allen and Feldman, in r²SCAN+rVV10 without spin, by our plane-wave PAW DFT code. That relaxed each cell's atoms again at its volume, to 0.003 eV/Å, and found its force constants by perturbation theory, at 500 eV and Γ. They were interpolated to 4×4×4 wavevectors, with the long-ranged forces of the Born charges. A mode's diffusivity sums its couplings to the others by the heat flux, and we gave that sum's delta function a Gaussian's standard deviation of 1.5 to 1.6 meV, which is four spacings of the lower half of the modes. The modes have Bose–Einstein statistics, and the structure is frozen at every temperature. Anharmonicity, the long free paths of sound waves, any electrons' heat and a film's interfaces are left out.", "known_error": "It usually reads low, and it failed its check on films. For about 55 bulk oxide glasses at room temperature, it gave a median 0.8 of the measured value, and 0.65 to 1.1 for eight in ten. About a quarter of those were measured as diffusivities, which we multiplied by our own heat capacities. For 19 oxide and nitride films the median was 0.8 too, but that range was 0.5 to 1.6, and it predicted the changes between one laboratory's films no better than assuming none. In–Zn and In–Ga–Zn oxides read 0.45 to 0.75, and no oxide of Hf or Zr could be checked. Other temperatures are nearly unchecked, and the cold values can be much lower still, as Si₃N₄'s was at 100 K.", "numerical_tests": "In tests on three to fourteen oxide cells each, other k-points, a higher cutoff or HSE06 moved the value at 300 K by under 2%. Twice the atoms moved Al₂O₃'s by 2%, and SiO₂'s by −1 ± 8%. VASP's force constants, with our own sum, agreed within 3% in two cells.", "cautions": ["Some of these results are doubtful; see the notes after them."], "at_300_k_w_per_m_k": 1.33, "its_standard_error_over_the_cells": 0.05, "by_cell_at_300_k_w_per_m_k": {"1": 1.5, "2": 1.2, "3": 1.33, "4": 1.36, "5": 1.36, "6": 1.22}, "thermal_diffusivity_at_300_k_mm2_per_s": 0.572, "by_temperature_w_per_m_k": {"100 K": 0.521, "150 K": 0.816, "200 K": 1.04, "250 K": 1.21, "300 K": 1.33, "400 K": 1.49, "500 K": 1.58, "600 K": 1.64}, "notes_on_the_results": {"cautions": ["In cell 4, halving or doubling the Gaussian changes the value at 100 K by 13%."]}}, "minimum_thermal_conductivity": {"method": "Cahill and Pohl's formula, for comparison, with the speeds of sound from Voigt's averages of VASP's r²SCAN+rVV10 elastic constants. For those a learned potential proposed how the ions follow a strain.", "known_error": "For about 75 oxides and nitrides, the value at 300 K was a median 1.0 times the measured one, and 0.7 to 1.6 for eight in ten. Such cells' Young's moduli average about a fifth under the measured ones, so the speeds are probably a tenth low.", "longitudinal_and_transverse_speeds_km_per_s": [7.59, 4.3], "at_300_k_w_per_m_k": 1.4, "at_high_temperature_w_per_m_k": 1.8}, "thermodynamics": {"method": "Our harmonic sums over the same r²SCAN+rVV10 modes of our DFT code, at constant volume.", "known_error": "They weren't checked against measurements. They leave out anharmonicity, expansion, the glass transition and the configurational entropy.", "heat_capacity_j_per_g_k": {"100 K": 0.228, "150 K": 0.398, "200 K": 0.548, "250 K": 0.672, "300 K": 0.772, "400 K": 0.914, "500 K": 1.0, "600 K": 1.06}, "vibrational_entropy_at_300_k_j_per_k_and_mole_of_atoms": 13.1, "zero_point_energy_mev_per_atom": 94.9}, "vibrations": {"method": "Our sums over the same harmonic r²SCAN+rVV10 modes and Allen–Feldman diffusivities of our DFT code, with the cells pooled. A participation ratio is 1 where all atoms share a mode's energy equally.", "known_error": "They weren't checked against measurements. In four cells of various glasses, VASP's wavenumbers agreed within about 5 cm⁻¹ (root mean square). So small a cell describes the lowest band poorly, and overstates a localised mode's participation ratio.", "columns": ["per cent of the modes", "their mean diffusivity in mm²/s", "per cent of the conductivity at 300 K", "their mean participation ratio at Γ", "per cent of the infrared intensity at Γ, by the Born charges of every cell"], "by_wavenumber_per_cm": {"0 to 100": [2.6, 1.251, 8.9, 0.37, 0.3], "100 to 200": [10.8, 0.76, 21.8, 0.5, 1.8], "200 to 300": [13.9, 0.661, 22.8, 0.5, 3.8], "300 to 400": [14.3, 0.578, 18.3, 0.49, 8.7], "400 to 500": [12.1, 0.501, 11.7, 0.48, 11.2], "500 to 600": [10.8, 0.431, 7.6, 0.42, 12.4], "600 to 700": [9.7, 0.344, 4.4, 0.38, 14.2], "700 to 800": [8.0, 0.263, 2.2, 0.29, 13.9], "800 to 900": [6.6, 0.227, 1.2, 0.18, 12.8], "900 to 1000": [5.0, 0.174, 0.6, 0.13, 7.3], "1000 to 1100": [3.6, 0.161, 0.3, 0.09, 7.7], "1100 to 1200": [2.3, 0.17, 0.1, 0.05, 5.2], "1200 to 1300": [0.3, 0.12, 0.0, 0.03, 0.8]}}, "dielectric_response": {"method": "Perturbation theory in r²SCAN+rVV10 by our DFT code, on a shifted 2×2×2 mesh, with the ions' part from the harmonic modes at Γ. One soft mode can dominate that part in a cell, so these are medians over every cell.", "known_error": "These weren't themselves checked against measurements. In 356 oxide cells both constants were a median 2% above those of a method in VASP, whose static constant erred by about 25% against measured oxides. That one was 1.6 to 1.8 times too high for five of nine films with much La or Zr, and only 0.4 to 0.6 of the four highest measured constants, those of Nb₂O₅, SrTa₂O₆, LaLuO₃ and a bismuth borate.", "electronic_dielectric_constant": 2.69, "static_dielectric_constant": 7.69, "mean_born_charges_e": {"Al": 2.79, "O": -1.78, "Si": 3.19}}, "run_times": ["r²SCAN+rVV10 relaxation, perturbation theory with a field and Allen–Feldman sums in our DFT code, 6 runs (97 to 100 atoms): 306 to 375 s each on 16 vCPUs (AMD EPYC)."]}